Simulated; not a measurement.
{"defect": "a vacancy of O", "passivant": "2 H", "place": "0.4 Å into the amorphous SiO₂ from interface 1, strained Si₀.₇₅Ge₀.₂₅(001) under SiO₂", "stack": "SiO₂ on strained Si₀.₇₅Ge₀.₂₅(001)", "series": ["the passivants of one O vacancy (at O203, a vacancy of O) in a stack of SiO₂ on strained Si₀.₇₅Ge₀.₂₅(001), by the passivant", "2 H at the O vacancy of amorphous SiO₂ in a stack of SiO₂ on strained Si₀.₇₅Ge₀.₂₅(001), by its depth at interface 1, strained Si₀.₇₅Ge₀.₂₅(001) under SiO₂", "2 H, at the vacancy that O203 leaves in a stack of SiO₂ on Si(001) (model 3), and in stacks of the same bonding, by the channel's share of Ge"], "model": "The clean cell has 208 atoms and is 10.9 × 10.9 Å in the plane. It repeats 18 Å of Si₀.₇₅Ge₀.₂₅ and 12 Å of amorphous SiO₂, with no vacuum. In the plane the Si₀.₇₅Ge₀.₂₅ has r²SCAN's lattice constant of Si (a = 5.444 Å). The alloy is ordered, but its atoms that bond to the film's anions are all Si, and so are those that bear H. Its band edges are those of a 16-atom cell of another order, which in r²SCAN lay within 0.06 eV (about 10% of the gap) of the mean of six random 64-atom ones. The film is one small, fully bonded network of about 2.2 g/cm³, which stands in for the glass. The channel's atoms with one, two and three bonds to O number 2, 5 and 2 at interface 1, and 2, 5 and 0 at interface 2. The cell has the bonds of a model of SiO₂ on Si(001). That is one of 48 networks that were annealed by switching bonds under a model of springs, with six H atoms on chosen sorts of site. The learned potential PET-MAD relaxed the lowest, and r²SCAN chose among eight for a low energy, a clean gap, a small field in the channel and a usual density. The cell was aged until 47 anneals and pushes with PET-MAD proposed nothing that r²SCAN put 0.01 eV lower. r²SCAN then relaxed its atoms and its period. A real interface has many local structures, and this is only one. The disorder of so small a cell leaves a built-in field of about 0.5 V/nm in the film, in HSE06, which shifts its levels with depth. The alloy's order has two planes of pure Si and two of half Ge in turn, which a trend with depth will follow. The three planes beside interface 2 have no Ge.", "method": "Plane-wave PAW DFT in our DFT code, with waves that fade out about a cutoff of 510 eV and end at 561, the one k-point (¼, ¼, ¼) and 0.01 eV of Gaussian smearing. The meta-GGA r²SCAN and the screened hybrid HSE06 each relaxed all the atoms, at a fixed lattice. The learned potential PET-MAD, which knows no charge, relaxed 46 starts of the bare defect and 54 with the passivant, and proposed their forms. Rough neutral single points, and then the relaxed states' orbitals, suggested which charges could be stable with the Fermi level between about -1.6 and 2.5 eV on HSE06's scale below. No charge past ±4 was tried, nor past ±2 in a cell that differs from the clean one only by an O atom or an added H. r²SCAN relaxed the likeliest forms, and any that were built by rule, with the charge +2, +1 or 0 when bare and +4, +2, +1 or 0 with the passivant. In each charge that the bare defect or the passivated one held, it also relaxed any new form among the lowest two that another learned potential found from those forms and 32 or more distortions. For the bare and the passivated defect that search had two rounds, whose starts and forms are counted together, repeats included. The second had more and other distortions, and handed up to twice as many forms to r²SCAN. HSE06 relaxed the lowest of them, and further starts. Each charge's lowest state was then solved again with a free spin and a search for lower electronic states. A charge counts only if it stays at the defect, and its periodic images are removed by this study's own solution of Komsa and Pasquarello's model for layered dielectrics. The single points are only of the charges that HSE06 holds. So small a cell can't show a shallow level. A layer's band edges are calculated apart, in the same functional on a k-mesh, and lined up by the potential at its inner atoms. They are the bulk material's, and lack a thin layer's confinement, though a monolayer's are those of the lone sheet. A crystal's have r²SCAN's shift from spin–orbit coupling, which nothing else has, and a glass's lie in the tails of its bands. No energy has vibrations or temperature.", "known_errors": "Against 10 measured activation energies of H₂'s reaction with dangling bonds and of the H's loss, with zero-point terms, HSE06 was 0.35 eV off on average (16% of their size). That missed our marks, but beat predicting no change between like cases. The others' mean misses were: HISS 0.36 eV (17%), r²SCAN 0.39 eV (18%). At the Si and Ge of a channel, its barriers counted from H₂ in the gas were on average 0.33 eV too low (21%), and its energies to free an H atom 0.48 eV too high (18%). Some of the measured barriers count from H₂ dissolved in the oxide, which could move that first error by 0.1 eV (6%) either way. Those are all in Si, SiGe, SiC or SiO₂, and no other material's, passivant's or step's energy was checked. r²SCAN's anharmonic X–H stretches were on average 2.6% from 12 measured ones, some of them on free surfaces. That failed our check, as it did no better between like cases than predicting no change. Against 10 measured levels of dangling bonds at Si and SiC under SiO₂, HSE06 was 0.58 eV off on average (28% of the gap). That failed our check, as it did no better between like cases than predicting no change. On Si its +1/0 levels were on average 0.31 eV too low (28%), and its 0/−1 levels 0.13 eV too high (12%). On SiC those of a C adatom over a second-layer C, which may not be the measured centre, were 2.01 eV too high (62%). Against 46 measured levels of main-group defects in bulk crystals, placed in the middle of such stacks' channels, HSE06 gave a value for 43, and was 0.13 eV off on average (7% of the gap). That missed our marks, but beat predicting no change between like cases. Against 24 measured levels of transition metals placed likewise, HSE06 was 0.18 eV off on average (13% of the gap). That passed our check. Against 9 measured levels in insulators, which are less surely assigned, HSE06 gave a value for 7, and was 0.54 eV off on average (8% of the insulator's calculated gap), mostly too low. That missed our marks, but beat predicting no change between like cases. Against 36 measured valence offsets at insulators, HSE06 was 0.73 eV off on average (36% of their size), mostly too low. That missed our marks, but beat predicting no change between like cases. HSE06's isotropic hyperfine couplings were a median of 22% from 9 measured ones. That missed our marks, but beat predicting no change between like cases. A 4×4 k-mesh moved r²SCAN's formation energies of seven defects by up to 0.03 eV (about 1%) in a stack on Si that is 12 Å wide, and a Si vacancy's by 0.18 eV (about 5%) in one of 11 Å. The search for forms had one round unless the method says two, and it can miss a lower one, above all in a glass. After one round, a harder search put some charge over 0.1 eV lower in r²SCAN in 18 of 70 random defects, by 0.55 eV on average (19% of those formation energies) and up to 1.3. After two, a third round did so in 8 of 50 others, by 0.47 eV on average (23% of those formation energies) and up to 1.0. A state with fewer than two unpaired electrons had our DFT code's light search for lower electronic states, and its standard one lowered none of 180 such states. In 139 defects, VASP's r²SCAN levels on the same structures differed by 0.02 eV on average (0.8% of the first layer's HSE06 gap). In 73 cases drawn at random, a wider search from another seed found a passivated form over 0.1 eV lower in r²SCAN for 21, by up to 3.44 eV (74% of its binding energy). In 69 cases, VASP's r²SCAN binding energy on the same structures differed by 0.03 eV on average (0.5%).", "notes": ["The lone interstitial: In HSE06's charge +1 it brings the new bond O182–H209. In HSE06's charge −1 it brings the new bond Si116–H209.", "At a level outside the gap of Si₀.₇₅Ge₀.₂₅, one of the two charges would in time give its carrier to those bands. It stays at the defect here, since this thin cell's gap is wider or its own atoms hold it.", "Bare: The defect may have further levels in its own layer's wider gap, since a charge whose orbital lies in the bands of Si₀.₇₅Ge₀.₂₅ can't be kept on it here.", "With the passivant: The defect may have further levels in its own layer's wider gap, since a charge whose orbital lies in the bands of Si₀.₇₅Ge₀.₂₅ can't be kept on it here.", "Bare: In a separate study of the same states, a cell of twice the area moved HSE06's level +2/+1 by -0.16 eV (18% of the gap) and +1/0 by +0.18 eV (20% of the gap). So the levels aren't converged to better than that."], "conventions": "Edges, levels and orbitals count from each functional's own valence edge of Si₀.₇₅Ge₀.₂₅, where that layer comes nearest to the bare defect, though a lone interstitial inside that layer counts from the edge at its own place. A built-in field makes that edge vary with depth, which moves any energy that changes the charge. A binding energy is what it takes to remove the passivant, and a reaction energy is negative where passivation gives energy off. An energy at an edge or at mid-gap has the Fermi level there in Si₀.₇₅Ge₀.₂₅, and each defect in its lowest held charge. Atoms keep their numbers in the clean stack, added ones follow those, and z runs across the layers. Each near atom is at its periodic image nearest the defect, so a bond may cross the cell's edge. An IAO charge is an atom's charge in our DFT code's intrinsic atomic orbitals.", "band_edges_eV": {"HSE06": {"Si₀.₇₅Ge₀.₂₅": {"valence": 0.0, "conduction": 0.91}, "amorphous SiO₂": {"valence": -3.77, "conduction": 3.7}}, "HISS": {"Si₀.₇₅Ge₀.₂₅": {"valence": 0.0, "conduction": 1.17}, "amorphous SiO₂": {"valence": -4.29, "conduction": 4.25}}, "TASK": {"Si₀.₇₅Ge₀.₂₅": {"valence": 0.0, "conduction": 0.84}, "amorphous SiO₂": {"valence": -3.59, "conduction": 4.9}}, "r²SCAN": {"Si₀.₇₅Ge₀.₂₅": {"valence": 0.0, "conduction": 0.57}, "amorphous SiO₂": {"valence": -3.17, "conduction": 3.19}}, "G₀W₀ from HSE06, in the bulk crystal, on HSE06's scale, with no like correction to the defect's levels": {"known_error": "G₀W₀'s edges aren't shown to be better than the hybrids'. It has no vertex terms or vibrations, its gap of Si is 1.41 eV, or 26% over the 1.12 measured at room temperature, and a start from r²SCAN made seven crystals' gaps 6 to 15% narrower.", "Si₀.₇₅Ge₀.₂₅": {"valence": -0.55, "conduction": 0.63}}}, "binding_energy_eV": {"against 2 free H atoms": {"with both in charge +2": {"HSE06": 6.38, "HISS": 6.46, "r²SCAN": 6.57}, "with both in charge 0": {"HSE06": 4.92, "HISS": 5.12, "r²SCAN": 5.16}, "at the valence edge": {"HSE06": 4.92, "HISS": 5.12, "r²SCAN": 5.16}, "at mid-gap": {"HSE06": 4.92, "HISS": 5.12, "r²SCAN": 5.16}, "at the conduction edge": {"HSE06": 4.92, "HISS": 5.12, "r²SCAN": 5.16}}, "against 2 separate atoms of interstitial H, as found at one place 5.4 Å into the amorphous SiO₂": {"at the valence edge, where HSE06 gives that the charge +1": {"HSE06": 3.3, "r²SCAN": 4.01}, "at mid-gap, where HSE06 gives that the charge +1": {"HSE06": 4.21, "r²SCAN": 4.23}, "at the conduction edge, where HSE06 gives that the charge −1": {"HSE06": 3.59, "r²SCAN": 3.66}}}, "reaction_energy_at_mid-gap_eV": {"exchanging atoms with H₂ molecules": {"HSE06": -0.39, "HISS": -0.6, "r²SCAN": -0.49}}, "effect on the gap of Si₀.₇₅Ge₀.₂₅": {"bare, it is neutral across the gap; with the passivant, it is neutral across the gap": ["HSE06", "HISS", "TASK", "r²SCAN"]}, "lowest_held_charges_as_the_Fermi_level_rises_through_that_gap": {"bare": {"HSE06": ["0"], "HISS": ["0"], "TASK": ["0"], "r²SCAN": ["0"]}, "passivated": {"HSE06": ["0"], "HISS": ["0"], "TASK": ["0"], "r²SCAN": ["0"]}}, "charge_transition_levels_eV": {"bare": {"+2/0": {"HSE06": -1.4, "HISS": -1.27, "TASK": -1.77, "r²SCAN": -1.59}}, "passivated": {"+2/0": {"HSE06": -0.67, "HISS": -0.59, "TASK": -1.12, "r²SCAN": -0.88}}}, "agreement_of_the_functionals": {"spread_of_the_binding_energy_at_mid-gap": "0.24 eV, or 5% of HSE06's binding energy", "all_give_the_reaction_with_the_elements_one_sign": true}, "bare_at_mid-gap_in_HSE06": [{"charge": "0", "net_spin_moment_mu_B": 0, "atoms": [{"atom": "Si123", "bonds_angstrom": {"O188": 1.621, "O171": 1.633, "O152": 1.646, "Ge95": 2.409}, "bond_angles_degrees": [101.0, 104.9, 106.2, 112.5, 116.0, 116.4], "iao_charge": 1.49, "iao_charge_in_the_clean_stack": 1.83}, {"atom": "Si98", "bonds_angstrom": {"O208": 1.663, "Ge95": 2.295, "Si90": 2.349, "Si84": 2.387}, "bond_angles_degrees": [99.7, 105.7, 108.3, 113.8, 114.4, 114.5], "iao_charge": 0.56, "iao_charge_in_the_clean_stack": 1.08}, {"atom": "Si84", "bonds_angstrom": {"Si92": 2.33, "Si76": 2.333, "Si79": 2.372, "Si98": 2.387}, "bond_angles_degrees": [93.2, 97.6, 103.2, 109.4, 112.6, 139.4], "iao_charge": -0.09, "iao_charge_in_the_clean_stack": 0.02}, {"atom": "Ge95", "bonds_angstrom": {"Si98": 2.295, "Si123": 2.409, "Ge103": 2.45, "Si85": 2.474}, "bond_angles_degrees": [93.4, 97.7, 109.2, 117.3, 119.7, 120.5], "iao_charge": -0.21, "iao_charge_in_the_clean_stack": -0.18}], "distances_across_the_defect_angstrom": {"Si123–Si98": 4.02}, "new_bonds_angstrom": {"Si84–Si98": 2.39, "Ge95–Si123": 2.41}, "broken_bonds_angstrom": {"Si84–Ge95": 3.8}, "largest_move_of_a_host_atom_angstrom": {"within 5 Å": 1.44, "beyond": 0.37}, "included_correction_for_periodic_images_eV": 0.0}], "passivated_in_HSE06": [{"charge": "+2", "net_spin_moment_mu_B": 0, "atoms": [{"atom": "H209", "bonds_angstrom": {"Si98": 1.458}, "iao_charge": -0.08}, {"atom": "H210", "bonds_angstrom": {"Si123": 1.449}, "iao_charge": -0.17}, {"atom": "Si123", "bonds_angstrom": {"H210": 1.449, "O188": 1.616, "O152": 1.623, "O171": 1.633}, "bond_angles_degrees": [106.2, 108.3, 109.2, 109.9, 110.6, 112.6], "iao_charge": 1.56, "iao_charge_in_the_clean_stack": 1.83}, {"atom": "Si98", "bonds_angstrom": {"H209": 1.458, "O208": 1.605, "O108": 1.83, "Ge95": 2.518}, "bond_angles_degrees": [98.0, 101.5, 102.6, 111.2, 113.9, 128.8], "iao_charge": 1.05, "iao_charge_in_the_clean_stack": 1.08}, {"atom": "Si90", "bonds_angstrom": {"O108": 1.788, "O107": 1.815, "Si82": 2.317, "Si81": 2.336}, "bond_angles_degrees": [80.3, 105.6, 109.9, 113.8, 118.5, 122.4], "iao_charge": 0.82, "iao_charge_in_the_clean_stack": 0.47}], "distances_across_the_defect_angstrom": {"Si123–Si98": 4.22}, "new_bonds_angstrom": {"Si90–O107": 1.82, "Si98–O108": 1.83, "Si98–H209": 1.46, "Si123–H210": 1.45}, "broken_bonds_angstrom": {"Si90–Si98": 3.1}, "largest_move_of_a_host_atom_angstrom": {"within 5 Å": 1.05, "beyond": 0.23}, "included_correction_for_periodic_images_eV": 0.08}, {"charge": "0", "net_spin_moment_mu_B": 0, "atoms": [{"atom": "H209", "bonds_angstrom": {"Si98": 1.469}, "iao_charge": -0.1}, {"atom": "H210", "bonds_angstrom": {"Si123": 1.453}, "iao_charge": -0.18}, {"atom": "Si123", "bonds_angstrom": {"H210": 1.453, "O152": 1.623, "O188": 1.623, "O171": 1.624}, "bond_angles_degrees": [107.5, 107.8, 107.9, 110.6, 111.3, 111.7], "iao_charge": 1.56, "iao_charge_in_the_clean_stack": 1.83}, {"atom": "Si98", "bonds_angstrom": {"H209": 1.469, "O208": 1.652, "Si90": 2.295, "Ge95": 2.311}, "bond_angles_degrees": [105.7, 106.2, 107.1, 110.3, 112.7, 114.4], "iao_charge": 0.7, "iao_charge_in_the_clean_stack": 1.08}], "distances_across_the_defect_angstrom": {"Si123–Si98": 4.16}, "new_bonds_angstrom": {"Si98–H209": 1.47, "Si123–H210": 1.45}, "largest_move_of_a_host_atom_angstrom": {"within 5 Å": 0.97, "beyond": 0.13}, "included_correction_for_periodic_images_eV": 0.0, "near_atoms_angstrom": {"O188": [-0.33, -0.18, 1.17], "Si123": [1.17, -0.38, 0.57], "H209": [-1.2, 0.37, -0.86], "O171": [1.07, -1.47, -0.63], "O152": [1.76, 1.04, 0.03], "Si127": [-1.19, -1.1, 2.18], "H210": [2.02, -0.84, 1.65], "Si98": [-1.73, 1.05, -2.05], "O158": [-0.57, -0.91, 3.67], "O208": [-2.88, 2.12, -1.53], "Ge95": [-0.09, 2.17, -3.24], "H109": [3.81, 0.49, -0.83], "O193": [1.14, 1.12, 3.66], "O108": [-3.54, -0.89, -1.75], "Si90": [-2.85, -0.54, -3.26], "O169": [1.22, -3.64, 2.43], "O173": [3.51, -2.51, 1.53], "Si132": [0.38, 0.02, 4.59], "Si122": [2.78, -3.38, 2.7], "O149": [2.92, -2.61, 4.1], "Si138": [5.1, -2.32, 1.23]}}], "hydrogen's_vibrations_in_r²SCAN": {"charge": "0", "stretches_with_only_that_bond's_atoms_moving_per_cm": [{"bond": "Si123–H210", "length_angstrom": 1.454, "with_H": {"harmonic": 2384, "anharmonic_fundamental": 2323}, "with_D": {"harmonic": 1716, "anharmonic_fundamental": 1684}}], "harmonic_modes_of_its_H_with_all_other_atoms_held_per_cm": [641, 751, 838, 875, 2281, 2349], "their_zero_point_energy_eV": {"H": 0.479, "D": 0.339}}, "higher_forms_with_the_passivant": {"charge +2": {"r²SCAN": [{"eV_higher": 0.99, "net_spin_moment_mu_B": 0, "new_bonds_angstrom": {"Si90–O107": 1.83, "Ge95–H209": 1.65, "Si98–O108": 1.96, "Si123–H210": 1.45}, "broken_bonds_angstrom": {"Si90–Si98": 3.37, "Ge95–Si98": 3.42}}, {"eV_higher": 1.13, "net_spin_moment_mu_B": 0, "new_bonds_angstrom": {"Si84–Si98": 2.38, "Ge95–Si123": 2.41, "O108–H210": 0.98, "O171–H209": 1.01}, "broken_bonds_angstrom": {"Si84–Ge95": 3.8}}, {"eV_higher": 1.22, "net_spin_moment_mu_B": 0, "new_bonds_angstrom": {"Si84–Si98": 2.38, "Ge95–Si123": 2.41, "O171–H210": 1.01, "O208–H209": 0.98}, "broken_bonds_angstrom": {"Si84–Ge95": 3.85}}, {"eV_higher": 1.7, "net_spin_moment_mu_B": 0, "new_bonds_angstrom": {"Si98–Si123": 2.43, "O171–H210": 0.99, "O208–H209": 0.99}}]}, "charge 0": {"r²SCAN": [{"eV_higher": 0.32, "net_spin_moment_mu_B": 0, "new_bonds_angstrom": {"Si98–H210": 1.47, "Si123–H209": 1.46}}, {"eV_higher": 1.17, "net_spin_moment_mu_B": 0, "new_bonds_angstrom": {"Si98–Si99": 2.41, "Si123–H210": 1.45, "O208–H209": 0.97}, "broken_bonds_angstrom": {"Si99–O208": 3.16}}]}}, "charges_tried_and_not_held_with_the_passivant": {"r²SCAN": {"+4": "a hole lay in the stack's own filled states, wholly or in part", "+1": "a hole lay in the stack's own filled states, wholly or in part"}}, "run_times": ["r²SCAN relaxation in our DFT code, 41 runs (207 to 209 atoms): 37 to 636 s each on 16 vCPUs (AMD EPYC, Intel Xeon, Intel Xeon 6975P-C, Intel Xeon Platinum 8488C).", "search of the defect's forms with the learned potential PET-MAD, 6 runs (207 to 209 atoms): 144 to 643 s each on 16 vCPUs (AMD EPYC, Intel Xeon).", "r²SCAN single point with a search for lower states in our DFT code, 8 runs (207 to 209 atoms): 97 to 253 s each on 16 vCPUs (AMD EPYC, Intel Xeon).", "r²SCAN rough single points on the proposed forms in our DFT code, 13 runs (207 to 209 atoms): 31 to 132 s each on 16 vCPUs (AMD EPYC, AMD EPYC 9755, Intel Xeon, Intel Xeon 6975P-C).", "relaxations with a learned potential, and not DFT, 16 runs (207 to 209 atoms): 6 to 17 s each on one shared H100.", "HSE06 relaxation in our DFT code, 7 runs (207 to 208 atoms): 221 to 856 s each on 16 vCPUs (AMD EPYC, Intel Xeon, Intel Xeon Platinum 8488C).", "HSE06 single point with a search for lower states in our DFT code, 3 runs (208 to 209 atoms): 32 to 36 s each on one H100.", "HSE06 single point with a search for lower states in our DFT code, 3 runs (207 atoms): 460 to 658 s each on 32 vCPUs (AMD EPYC).", "HISS single point with a search for lower states in our DFT code, 3 runs (207 atoms): 461 to 783 s each on 32 vCPUs (AMD EPYC, Intel Xeon).", "HISS single point with a search for lower states in our DFT code (208 atoms): 58 s on one H200.", "TASK single point with a search for lower states in our DFT code, 4 runs (207 to 208 atoms): 91 to 276 s each on 16 vCPUs (AMD EPYC, Intel Xeon, Intel Xeon 6975P-C).", "r²SCAN relaxation in our DFT code, 23 runs (208 to 209 atoms): 10 to 20 s each on one H100.", "r²SCAN single point with a search for lower states in our DFT code, 2 runs (209 atoms): 12 to 15 s each on one H100.", "HSE06 relaxation in our DFT code, 2 runs (209 atoms): 16 to 24 s each on one H100.", "HISS single point with a search for lower states in our DFT code, 2 runs (209 atoms): 45 to 53 s each on one H100.", "TASK single point with a search for lower states in our DFT code, 2 runs (209 atoms): 11 to 15 s each on one H100.", "r²SCAN displacements of hydrogen in our DFT code (209 atoms): 749 s on 16 vCPUs (AMD EPYC 9755).", "HSE06 relaxation in our DFT code, 4 runs (209 atoms): 12 to 27 s each on one H200.", "HSE06 single point with a search for lower states in our DFT code, 3 runs (209 atoms): 30 to 31 s each on one H200."]}